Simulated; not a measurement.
{"material": "Fm-3m TiN(100) on I4/mcm Ta₂Ni(101)", "family": "joints between two conductors", "design": {"substrate": "Ta2Ni", "film": "TiN", "fit": 1}, "method": "One abrupt interface between two stoichiometric slabs in vacuum, at 0 K, with the film strained to the substrate. Indices are on the axes of each space group's standard setting. Each crystal was relaxed beforehand in r²SCAN+rVV10 in VASP. The learned potential PET-MAD ranked its faces and endings, and with D3 chose the arrangement, and but for magnetic metals and some other magnets set the film's thinning and inner displacements and each slab's far face, which DFT holds as they are. r²SCAN+rVV10 in our DFT code (PAW, 480 eV, dipole correction) relaxed up to 6 Å on each side of the interface, and the same atoms of each slab alone, for up to three pairs of endings. The values are those of the pair with the highest work of separation less the cost of its two cuts, which is the potential's less what the bare slabs gain in DFT.", "check_against_measurements": {"summary": "The works were compared with published values for 30 pairs. The 6 pairs of solid elements, whose values rest on estimated surface energies, were 0.27 J/m² off (root mean square), but the 24 of a metal on a carbide, nitride or boride, mostly measured as liquid drops and then raised by 28% (the median by which the solid metals' calculated surface energies exceed their liquids' measured surface tensions), were 1.3 J/m² too high on average, and their differences hardly beat predicting none (1.15 against 1.26 J/m²). The work functions of 41 faces, nearly all of elements, were 0.31 eV off, and 0.11 eV too low on average. Works between other compounds, and the distance, are unchecked. About a fifth of the library was added after this comparison: most of its magnets, ordered alloys and semimetals, every crystal of over 24 atoms, and those with Pr, Nd or a noble gas.", "properties": {"work of separation": {"bar": "missed, with an error in a change of 1.18 J/m², against a bar of 0.45 and 1.44 for predicting no change", "least_change_taken_as_resolved": "1.45 J/m²"}, "contact potential": {"bar": "missed, with an error in a change of 0.41 eV, against a bar of 0.30 and 0.82 for predicting no change", "least_change_taken_as_resolved": "0.45 eV"}}}, "warnings": ["Nothing tests how far the two crystals would react in time, or whether this interface could be grown. Other faces, endings or oxygen contents can give very different values."], "substrate": {"formula": "Ta2Ni", "space_group": "I4/mcm", "lattice_lengths_A": [6.167, 6.167, 4.831], "face": "(101)", "cells_in_the_ending": 1, "outer_planes_before_relaxing": "Ta, Ni at 0.3 Å, Ta at 0.7 Å, Ta at 1.9 Å", "on_the_relaxed_bare_face": "each element's outermost atom lies at a depth of 0.0 Å for Ta and 0.1 Å for Ni", "bare_work_function_eV": 4.44}, "film": {"formula": "TiN", "space_group": "Fm-3m", "lattice_lengths_A": [4.233, 4.233, 4.233], "face": "(100)", "cells_in_the_ending": 1, "outer_planes_before_relaxing": "TiN, TiN at 2.1 Å", "on_the_relaxed_bare_face": "each element's outermost atom lies at a depth of 0.0 Å for N and 0.2 Å for Ti", "note": "The lattice lengths are the unstrained crystal's, and the bare levels the strained film's.", "bare_work_function_eV": 2.86}, "fit": "8 cells of TiN(100) on 3 of Ta₂Ni(101), with [01-1] along [010], in 72.5 Å² and 159 atoms; the film is strained by +3.0% and −1.8% in the plane and −0.1% along its normal", "values": {"work_of_separation_J_per_m2": 3.4, "shortest_distance_across_A": 2.0, "contact_potential_eV": -1.58}, "standard_errors": {}, "definitions": {"work_of_separation_J_per_m2": "The energy to part the interface into two relaxed slabs, with the film still strained.", "shortest_distance_across_A": "The shortest distance between an atom of the substrate and one of the film.", "contact_potential_eV": "The film's work function less the substrate's, on the bare faces that join."}, "search": ["the learned potential PET-MAD, with D3's dispersion, relaxed 30 placings of 3 pairs of endings, and has a work of separation of 3.57 J/m² for this one", "Ta₂Ni ends, before relaxing and in one cell of its face, in Ta, Ni at 0.3 Å, Ta at 0.7 Å, Ta at 1.9 Å", "TiN ends, before relaxing and in one cell of its face, in TiN, TiN at 2.1 Å"], "other_endings": ["in the same DFT with Ta₂Ni ending in Ni, Ta at 0.3 Å, Ta at 1.6 Å, Ni at 1.9 Å, which ranks 0.40 J/m² behind: contact potential −1.11 eV and work of separation 3.25 J/m², with a bare work function of 3.97 eV for Ta₂Ni and N–Ni nearest across (its joined cell's furthest atom, of Ni, moved 2.73 Å; less sure, for a rearranged joined cell)", "in the same DFT with Ta₂Ni ending in Ta, Ta at 1.2 Å, Ni at 1.6 Å, Ta at 1.9 Å, which ranks 0.79 J/m² behind: contact potential −0.59 eV and work of separation 2.86 J/m², with a bare work function of 3.45 eV for Ta₂Ni and N–Ta nearest across (its joined cell's furthest atom, of Ta, moved 1.51 Å; less sure, for a rearranged joined cell)"], "bonding": "shortest distance across 2.00 Å (N–Ni, the film's atom first); contacts within 1.17 times their covalent radii and 0.7 Å of both atoms' shortest: N–Ni 2.8 per nm² at 2.00–2.12 Å, N–Ta 9.7 per nm² at 2.06–2.51 Å, Ti–Ni 4.1 per nm² at 2.44–2.62 Å, Ti–Ta 8.3 per nm² at 2.65–3.46 Å", "structure": {"cell_A": [[-3.814, 4.846, 0.0], [-7.326, -9.691, 0.0], [0.0, 0.0, 38.4]], "symbols": "Ta Ni Ta Ta Ni Ta Ta Ni Ta Ta Ni Ta Ta Ni Ta Ta Ni Ta Ta Ni Ta Ta Ni Ta Ta Ni Ta Ta Ni Ta Ta Ni Ta Ta Ni Ta Ta Ni Ta Ta Ni Ta Ta Ni Ta Ta Ni Ta Ta Ni Ta Ta Ni Ta Ta Ni Ta Ta Ni Ta Ta Ni Ta Ti N Ti N Ti N Ti N Ti N Ti N Ti N Ti N Ti N Ti N Ti N Ti N Ti N Ti N Ti N Ti N Ti N Ti N Ti N Ti N Ti N Ti N Ti N Ti N Ti N Ti N Ti N Ti N Ti N Ti N Ti N Ti N Ti N Ti N Ti N Ti N Ti N Ti N Ti N Ti N Ti N Ti N Ti N Ti N Ti N Ti N Ti N Ti N", "substrate_atoms": 63, "positions_from_the_learned_potential_A": [[-5.92, 0.55, 7.09], [-4.6, -3.71, 7.23], [-3.37, -1.44, 7.71], [-4.77, 2.84, 8.79], [-5.84, -4.61, 9.15], [-3.38, -3.91, 9.46], [-3.36, -1.42, 10.69], [-0.88, -0.69, 11.02], [-5.76, -3.28, 11.38], [-3.34, -3.88, 12.57], [-2.06, -1.62, 12.91], [-4.55, -0.91, 13.26], [-5.74, -3.27, 14.46], [-3.23, -2.57, 14.81], [-1.93, -0.3, 15.15], [-4.51, -0.9, 16.27], [-4.41, -3.58, 16.69], [-5.73, 2.11, 17.04], [-1.93, -0.39, 18.49], [-5.89, -4.44, 18.77], [-4.32, -2.29, 18.71], [-0.93, 0.55, 7.09], [-3.43, 1.14, 7.23], [-9.52, -6.28, 7.71], [-7.12, -6.86, 8.79], [-4.67, 0.24, 9.15], [-2.21, 0.94, 9.46], [-9.52, -6.27, 10.69], [-7.03, -5.53, 11.02], [-4.59, 1.57, 11.38], [-2.17, 0.97, 12.57], [-8.21, -6.47, 12.91], [-3.38, 3.94, 13.26], [-4.54, 1.59, 14.47], [-2.07, 2.31, 14.8], [-8.15, -5.13, 15.16], [-3.37, 4.0, 16.42], [-3.2, 1.33, 16.65], [-8.1, -7.62, 16.99], [-8.29, -5.19, 18.29], [-4.4, 0.38, 18.4], [-3.18, 2.55, 18.79], [-7.09, -4.3, 7.09], [-9.58, -3.71, 7.23], [-8.35, -1.44, 7.71], [-5.95, -2.01, 8.79], [-10.82, -4.61, 9.15], [-8.37, -3.91, 9.46], [-8.35, -1.42, 10.69], [-5.86, -0.69, 11.02], [-6.93, -8.12, 11.38], [-8.32, -3.88, 12.57], [-7.04, -1.62, 12.91], [-5.72, -5.75, 13.26], [-6.9, -8.11, 14.47], [-8.24, -2.55, 14.83], [-6.93, -0.31, 15.13], [-5.74, -5.69, 16.35], [-9.42, -3.49, 16.75], [-6.87, -2.74, 17.02], [-6.75, -0.22, 18.43], [-6.84, -8.91, 18.87], [-8.92, -2.08, 18.77], [-6.22, -0.01, 31.14], [-4.11, -0.31, 31.31], [-4.11, -0.31, 29.14], [-6.22, -0.01, 29.16], [-6.22, -0.01, 27.07], [-4.11, -0.31, 27.04], [-4.12, -0.31, 24.94], [-6.22, -0.01, 24.93], [-6.23, -0.01, 22.78], [-4.12, -0.31, 22.82], [-4.13, -0.26, 20.74], [-6.28, -0.03, 20.66], [-4.31, -2.43, 31.14], [-2.2, -2.74, 31.31], [-2.21, -2.74, 29.14], [-4.31, -2.43, 29.16], [-4.31, -2.43, 27.07], [-2.2, -2.74, 27.04], [-2.21, -2.74, 24.94], [-4.31, -2.43, 24.94], [-4.31, -2.43, 22.8], [-2.2, -2.74, 22.78], [-2.13, -2.75, 20.54], [-4.31, -2.41, 20.76], [-8.53, -1.83, 31.14], [-6.42, -2.13, 31.31], [-6.42, -2.13, 29.14], [-8.53, -1.83, 29.16], [-8.53, -1.83, 27.07], [-6.42, -2.13, 27.04], [-6.41, -2.13, 24.94], [-8.53, -1.83, 24.96], [-8.52, -1.84, 22.84], [-6.42, -2.14, 22.82], [-6.48, -2.21, 20.69], [-8.57, -1.89, 20.81], [-6.62, -4.25, 31.14], [-4.51, -4.55, 31.31], [-4.51, -4.55, 29.14], [-6.62, -4.25, 29.16], [-6.62, -4.25, 27.07], [-4.51, -4.55, 27.04], [-4.51, -4.55, 24.95], [-6.62, -4.25, 24.95], [-6.62, -4.25, 22.86], [-4.51, -4.56, 22.86], [-4.52, -4.57, 20.81], [-6.63, -4.27, 20.7], [-7.02, -8.49, 31.14], [-8.73, -3.95, 31.31], [-8.73, -3.95, 29.14], [-7.02, -8.49, 29.16], [-7.02, -8.49, 27.07], [-8.73, -3.95, 27.04], [-8.73, -3.95, 24.96], [-7.02, -8.49, 24.96], [-7.02, -8.49, 22.89], [-8.73, -3.95, 22.89], [-8.76, -4.0, 20.87], [-7.01, -8.49, 20.76], [-8.93, -6.07, 31.14], [-6.82, -6.37, 31.31], [-6.82, -6.37, 29.14], [-8.93, -6.07, 29.16], [-8.93, -6.07, 27.07], [-6.82, -6.37, 27.04], [-6.83, -6.37, 24.95], [-8.93, -6.07, 24.94], [-8.93, -6.07, 22.82], [-6.82, -6.37, 22.85], [-6.88, -6.34, 20.8], [-8.95, -6.09, 20.44], [-2.0, -0.62, 31.14], [-3.71, 3.93, 31.31], [-3.71, 3.93, 29.14], [-2.0, -0.62, 29.16], [-2.01, -0.61, 27.07], [-3.71, 3.93, 27.04], [-3.72, 3.92, 24.95], [-2.01, -0.62, 24.94], [-2.03, -0.63, 22.83], [-3.72, 3.93, 22.9], [-3.77, 4.02, 20.9], [-2.0, -0.58, 20.7], [-3.91, 1.8, 31.14], [-1.8, 1.5, 31.31], [-1.8, 1.5, 29.14], [-3.91, 1.81, 29.16], [-3.91, 1.81, 27.07], [-1.8, 1.5, 27.04], [-1.81, 1.5, 24.94], [-3.92, 1.8, 24.94], [-3.92, 1.81, 22.81], [-1.81, 1.5, 22.86], [-1.7, 1.48, 20.83], [-3.86, 1.88, 20.76]], "relaxed_positions_A": [[-5.92, 0.55, 7.09], [-4.6, -3.71, 7.23], [-3.37, -1.44, 7.71], [-4.77, 2.84, 8.79], [-5.84, -4.61, 9.15], [-3.38, -3.91, 9.46], [-3.36, -1.42, 10.69], [-0.88, -0.69, 11.02], [-5.76, -3.28, 11.38], [-3.34, -3.88, 12.57], [-2.06, -1.62, 12.91], [-4.55, -0.91, 13.26], [-5.72, -3.25, 14.48], [-3.21, -2.55, 14.83], [-1.9, -0.28, 15.17], [-4.48, -0.89, 16.29], [-4.37, -3.58, 16.7], [-5.71, 2.12, 17.09], [-1.9, -0.36, 18.52], [-5.83, -4.45, 18.78], [-4.29, -2.3, 18.73], [-0.93, 0.55, 7.09], [-3.43, 1.14, 7.23], [-9.52, -6.28, 7.71], [-7.12, -6.86, 8.79], [-4.67, 0.24, 9.15], [-2.21, 0.94, 9.46], [-9.52, -6.27, 10.69], [-7.03, -5.53, 11.02], [-4.59, 1.57, 11.38], [-2.17, 0.97, 12.57], [-8.21, -6.47, 12.91], [-3.38, 3.94, 13.26], [-4.54, 1.6, 14.48], [-2.05, 2.32, 14.81], [-8.13, -5.12, 15.18], [-3.35, 4.02, 16.46], [-3.19, 1.35, 16.65], [-8.05, -7.62, 17.02], [-8.25, -5.18, 18.25], [-4.35, 0.38, 18.43], [-3.1, 2.54, 18.82], [-7.09, -4.3, 7.09], [-9.58, -3.71, 7.23], [-8.35, -1.44, 7.71], [-5.95, -2.01, 8.79], [-10.82, -4.61, 9.15], [-8.37, -3.91, 9.46], [-8.35, -1.42, 10.69], [-5.86, -0.69, 11.02], [-6.93, -8.12, 11.38], [-8.32, -3.88, 12.57], [-7.04, -1.62, 12.91], [-5.72, -5.75, 13.26], [-6.89, -8.1, 14.47], [-8.22, -2.53, 14.84], [-6.91, -0.3, 15.12], [-5.7, -5.68, 16.37], [-9.4, -3.46, 16.73], [-6.86, -2.74, 17.04], [-6.7, -0.23, 18.51], [-6.79, -8.96, 18.85], [-8.88, -2.09, 18.8], [-6.19, 0.01, 31.18], [-4.08, -0.3, 31.35], [-4.08, -0.3, 29.18], [-6.19, 0.01, 29.2], [-6.19, 0.01, 27.1], [-4.08, -0.29, 27.08], [-4.09, -0.29, 24.96], [-6.19, 0.01, 24.97], [-6.19, 0.02, 22.82], [-4.08, -0.28, 22.85], [-4.1, -0.24, 20.78], [-6.25, -0.02, 20.69], [-4.28, -2.42, 31.18], [-2.17, -2.72, 31.35], [-2.18, -2.72, 29.18], [-4.28, -2.42, 29.2], [-4.28, -2.41, 27.1], [-2.17, -2.72, 27.08], [-2.18, -2.73, 25.0], [-4.28, -2.41, 24.98], [-4.28, -2.4, 22.83], [-2.17, -2.72, 22.82], [-2.08, -2.72, 20.54], [-4.27, -2.4, 20.79], [-8.5, -1.81, 31.18], [-6.39, -2.11, 31.35], [-6.39, -2.11, 29.18], [-8.5, -1.81, 29.2], [-8.5, -1.81, 27.1], [-6.39, -2.11, 27.08], [-6.37, -2.1, 24.99], [-8.49, -1.81, 25.0], [-8.49, -1.82, 22.86], [-6.39, -2.12, 22.87], [-6.44, -2.21, 20.76], [-8.55, -1.88, 20.84], [-6.59, -4.23, 31.18], [-4.48, -4.54, 31.35], [-4.48, -4.54, 29.18], [-6.59, -4.23, 29.2], [-6.59, -4.23, 27.1], [-4.48, -4.53, 27.08], [-4.47, -4.53, 24.97], [-6.59, -4.23, 25.0], [-6.59, -4.24, 22.92], [-4.48, -4.54, 22.89], [-4.49, -4.54, 20.88], [-6.59, -4.26, 20.74], [-6.99, -8.47, 31.18], [-8.7, -3.93, 31.35], [-8.7, -3.93, 29.18], [-6.99, -8.47, 29.2], [-6.99, -8.47, 27.1], [-8.7, -3.93, 27.08], [-8.7, -3.94, 24.98], [-6.99, -8.48, 25.01], [-6.99, -8.45, 22.93], [-8.7, -3.94, 22.92], [-8.72, -4.0, 20.92], [-6.97, -8.46, 20.78], [-8.9, -6.05, 31.18], [-6.79, -6.35, 31.35], [-6.79, -6.35, 29.18], [-8.9, -6.05, 29.2], [-8.9, -6.05, 27.1], [-6.79, -6.35, 27.08], [-6.8, -6.35, 24.98], [-8.9, -6.05, 25.01], [-8.91, -6.07, 22.91], [-6.79, -6.35, 22.9], [-6.84, -6.31, 20.86], [-8.91, -6.07, 20.49], [-1.97, -0.6, 31.18], [-3.68, 3.94, 31.35], [-3.68, 3.94, 29.18], [-1.97, -0.6, 29.2], [-1.98, -0.6, 27.1], [-3.68, 3.94, 27.08], [-3.69, 3.94, 24.97], [-1.98, -0.6, 24.98], [-1.99, -0.61, 22.85], [-3.69, 3.95, 22.92], [-3.72, 4.03, 20.92], [-1.95, -0.55, 20.7], [-3.88, 1.82, 31.18], [-1.77, 1.52, 31.35], [-1.77, 1.52, 29.18], [-3.88, 1.82, 29.2], [-3.88, 1.83, 27.1], [-1.77, 1.52, 27.08], [-1.78, 1.53, 24.97], [-3.89, 1.82, 24.98], [-3.89, 1.84, 22.84], [-1.78, 1.51, 22.9], [-1.65, 1.51, 20.86], [-3.82, 1.89, 20.78]], "largest_force_eV_per_A": 0.065}, "run_times": ["structure search with the learned potential PET-MAD and D3 (159 atoms): 243 s on 16 vCPUs (AMD EPYC).", "r²SCAN+rVV10 relaxation of a slab in our DFT code, 7 runs (63 to 159 atoms): 66 to 725 s each on 16 vCPUs (AMD EPYC).", "r²SCAN+rVV10 single point of a slab in our DFT code, 3 runs (159 atoms): 324 to 398 s each on 60 vCPUs (AMD EPYC, Intel Xeon).", "r²SCAN+rVV10 single point of a slab in our DFT code, 4 runs (63 to 96 atoms): 107 to 169 s each on 16 vCPUs (AMD EPYC)."]}